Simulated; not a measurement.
{"formula": "AgSH", "space_group": "Aem2", "property": "spin–orbit splittings at the band edges", "method": {"name": "r²SCAN with spin–orbit coupling", "program": "dft", "known_error": "In our tests on 11 semiconductors with no atom heavier than tellurium, r²SCAN's split-off energies were typically 5% under the measured ones (in Carrier and Wei, arXiv:cond-mat/0403409), while its gaps are usually too narrow, and its spin splittings have had only one test against measurement (Sakano et al., arXiv:1205.3005)."}, "notes": ["The bands, and so the gap, were made self-consistent with spin–orbit coupling, with no atom moved.", "Coordinates of k are in the reciprocal axes of the conventional cell.", "The remaining notes are on the crystal's structure and ground state.", "r²SCAN+rVV10 puts Cu's and Ag's filled d levels too high, so such a compound's gap is typically 0.6 to 1.1 eV too narrow, and can close."], "caution": "The crystal's structure or ground state is in some doubt; see the notes after the results.", "values": {"r²SCAN_gap_without_the_coupling_eV": 1.82, "r²SCAN_gap_with_the_coupling_eV": 1.8, "valence_top_at": "zone-boundary point k = (0.5, 0, 0)", "conduction_bottom_at": "near k = (0.01, 1, 0.01)", "valence_spin_splitting_meV": 0, "valence_spin_splitting_coefficient_α_eV_Å": "under 0.05", "conduction_spin_splitting_meV": 1, "conduction_spin_splitting_coefficient_α_eV_Å": 0.12}, "structure": {"cell": {"a": 5.887, "b": 6.213, "c": 5.946}, "sites": [["Ag", "4a", 0, 0, 0], ["H", "4c", 0.3826, 0.25, 0.1903], ["S", "4c", 0.3055, 0.25, 0.9757]], "relaxed_in": "r²SCAN+rVV10", "starting_structure": "a calculated one from the Open Quantum Materials Database"}, "ground_state": {"method": "r²SCAN+rVV10", "program": "dft", "energy_above_hull_meV_per_atom": 24, "magnetic_order": "none"}, "notes_on_the_results": {"notes": ["Without the coupling, neither edge is a threefold level that lies clear of the other bands, so no split-off energy is given.", "Spins at the valence edge: the band's two branches lie within 1 meV of each other. Near the zone-boundary point k = (0.5, 0, 0) they have no splitting that is linear in k, or one with a coefficient under 0.05 eV Å. The fit gives about 0.008, which is too small to be resolved here.", "Spins at the conduction edge: the band's two branches lie 1.3 meV apart. The edge lies 0.009 Å⁻¹ from the zone-boundary point k = (0, 1, 0), where time reversal makes them meet, and under 1 meV lower than the band there. Near that point they part by 2αk, with a linear coefficient α of 0.12 eV Å along [1 0 0], under 0.05 along [0 1 0], and next to nothing at right angles to both. The spins mix Rashba's pattern with Dresselhaus's. Their component along any one axis makes up at most 89% of their squared length, with each direction of k weighted by its splitting squared. Rashba's pattern makes up 81% of the spins' squared length, with the same weights.", "The remaining notes are on the crystal's structure and ground state.", "The crystal's relaxation moved far from the starting structure."]}, "run_times": {"this_property": ["r²SCAN single point, 2 runs (6 atoms): 5 s (96 k-points) and 9 s (392 k-points) on 4 vCPUs (Intel Xeon).", "r²SCAN single point with band energies, 3 runs (6 atoms, 96 k-points): from 6 s (bands at 15 k-points) to 13 s (bands at 110 k-points) on 4 vCPUs (Intel Xeon), summing to 25 s.", "r²SCAN+SOC single point with band energies (6 atoms, 96 k-points, with a search for the band edges over many further k-points): 18 s on 16 vCPUs (Intel Xeon).", "Together these used 7.4 vCPU-minutes."]}}